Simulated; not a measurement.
{"formula": "CsAgF5", "space_group": "Immm", "property": "altermagnetism and spin splitting", "method": {"name": "r²SCAN", "program": "dft", "known_error": "Its classing of a given order agreed with a second analysis for all 137 antiferromagnets in our tests, so it is as sure as the calculated order and structure."}, "notes": ["These values belong to the calculated collinear order, which may well not be the real one, and another order would have others.", "The remaining notes are on the crystal's structure and ground state.", "r²SCAN can choose the wrong magnetic order, or give one to a crystal that really has none."], "caution": "The crystal's structure or ground state is in some doubt; see the notes after the results.", "structure": {"cell": {"a": 4.214, "b": 6.814, "c": 8.708}, "sites": [["Cs", "2a", 0, 0, 0], ["Ag", "2c", 0.5, 0.5, 0], ["F", "2d", 0.5, 0, 0.5], ["F", "8l", 0, 0.2014, 0.3478]], "relaxed_in": "r²SCAN", "starting_structure": "a calculated one from the Alexandria database"}, "values": {"is_altermagnet": false, "largest_spin_moment_within_a_sphere_μB": 0.11}, "ground_state": {"method": "r²SCAN", "program": "dft", "energy_above_hull_meV_per_atom": 6, "magnetic_order": "antiferromagnetic"}, "notes_on_the_results": {"notes": ["In the calculated order, spins are opposed in all of the Ag–Ag pairs at 4.21 Å and in half at 5.92 Å. The real crystal's pattern can be another.", "It isn't an altermagnet, since a translation takes one spin's atoms to the other's, which makes the two spins' bands the same at every k-point. None of the orders that were searched is one.", "The remaining notes are on the crystal's structure and ground state.", "The crystal's relaxation began in space group C2/m with 7 atoms in the primitive cell, and ended within 0.03 Å of the higher symmetry of space group Immm.", "In r²SCAN, a gap as narrow as this crystal's is often half the real one, or less."]}}